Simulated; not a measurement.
{"formula": "LaMg2GeSi", "space_group": "I4mm", "property": "plasma frequency and Fermi velocity", "method": {"name": "r²SCAN", "program": "The DFT code and BoltzTraP2 26.3.1", "known_error": "In our tests on 28 metals, its plasma frequencies missed the measured ones by 13% in the median and were mostly too high, most of all in the magnets Fe and FeSn, at 1.7 and 2.6 times the measured."}, "notes": ["BoltzTraP2 interpolated the bands from 444 irreducible k-points. The sums over the Fermi surface are at 300 K, without spin–orbit coupling. The plasma frequency is Drude's, unscreened. All electrons are taken to have one mean free path λ, which isn't calculated. Correlations that make electrons heavier are left out."], "values": {"plasma_frequency_eV": 4.7, "rms_fermi_velocity_1e5_m_per_s": 6.53, "resistivity_times_mean_free_path_1e-16_ohm_m2": 15.2, "lowest_plasma_frequency_eV": 3.28, "highest_plasma_frequency_eV": 6.7, "resistivity_times_mean_free_path_along_best_axis_1e-16_ohm_m2": 7.98, "resistivity_times_mean_free_path_along_worst_axis_1e-16_ohm_m2": 27.9}, "structure": {"cell": {"a": 4.356, "c": 11.588}, "sites": [["La", "2a", 0, 0, 0], ["Mg", "4b", 0, 0.5, 0.2478], ["Ge", "2a", 0, 0, 0.3922], ["Si", "2a", 0, 0, 0.6069]], "relaxed_in": "r²SCAN", "starting_structure": "a calculated one from the Open Quantum Materials Database"}, "ground_state": {"method": "r²SCAN", "program": "dft", "energy_above_hull_meV_per_atom": 30, "magnetic_order": "none"}, "notes_on_the_results": {"notes": ["The plasma frequency is 3.28 eV in the ab plane and 6.70 along c, with a root mean square of 4.70. On their own k-mesh, these sums have 0.44 states per eV and atom at the Fermi level.", "The resistivity times λ is 27.9 × 10⁻¹⁶ Ω m² in the ab plane and 7.98 along c, with a harmonic mean of 15.2."]}, "run_times": {"this_property": ["r²SCAN single point with band energies, 4 runs (5 atoms, 400 k-points): from 10 s (bands at 87 k-points) to 24 s (bands at 320 k-points) on 4 vCPUs (AMD EPYC), summing to 69 s.", "r²SCAN single point with band energies (5 atoms, 400 k-points, bands at 444 k-points): 12 s on 16 vCPUs (AMD EPYC).", "BoltzTraP2, band interpolation and Boltzmann transport, 3 runs (5 atoms, 4 bands): from 6 s (87 irreducible k-points) to 7 s (444 irreducible k-points) on 4 vCPUs (AMD EPYC), summing to 20 s.", "Together these used 9.1 vCPU-minutes."]}}